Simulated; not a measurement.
{"formula": "Sm2O2S", "space_group": "P-3m1", "property": "infrared spectrum", "method": {"name": "r²SCAN, from the harmonic vibrations at Γ and the Born charges", "program": "our DFT code", "known_error": "In our tests of r²SCAN on 200 measured infrared and Raman lines of 41 crystals, half of the frequencies were within 1.6% and nine in ten within 7%, soft ones worst, but no intensity was compared with a measurement; none of those tests used our PAW files with 4f in the core."}, "notes": ["By symmetry, the optical modes are 2A1g + 2Eg, seen in Raman spectra alone; and 2A2u + 2Eu, seen in infrared spectra alone.", "Only a few kinds of bond are examined in naming a mode's motion, so it may also stretch others.", "The lines are at their harmonic, transverse frequencies. Stability away from Γ wasn't calculated. Intensities are areas, averaged over directions and for a mole of the formula as it's written. A relative one has the largest as 100, and is null where symmetry forbids the line. Brackets give the direction of the field that is absorbed. Only the main shares of the kinetic energy are given.", "The remaining notes are on the crystal's structure and ground state.", "Sm is calculated as trivalent, with its 4f electrons held in the core, so their moment and levels are left out. Its PAW file is pslibrary's, regenerated with an added f projector that was set by agreement with VASP.", "Sm's empty 4f level may really lie below the conduction band, and narrow the gap.", "The gap in r²SCAN is usually too narrow, unless a real 4f level lies inside it."], "structure": {"cell": {"a": 3.9, "c": 6.737}, "sites": [["Sm", "2d", "1/3", "2/3", 0.2816], ["O", "2d", "1/3", "2/3", 0.6289], ["S", "1a", 0, 0, 0]], "relaxed_in": "r²SCAN", "starting_structure": "a measured one from the Crystallography Open Database"}, "values": {"infrared_active_lines": 4, "strongest_line_cm-1": 361, "its_intensity_km_per_mol": 1852, "total_intensity_km_per_mol": 3772, "highest_polar_longitudinal_frequency_cm-1": 544, "lines": [{"frequency_cm-1": 108, "symmetry": "Eg", "relative_intensity": null, "raman_active": true, "kinetic_energy": "Sm 98%"}, {"frequency_cm-1": 199, "symmetry": "A1g", "relative_intensity": null, "raman_active": true, "kinetic_energy": "Sm 99%"}, {"frequency_cm-1": 201, "symmetry": "Eu (⊥ c)", "relative_intensity": 34, "raman_active": false, "kinetic_energy": "S 89%"}, {"frequency_cm-1": 243, "symmetry": "A2u (∥ c)", "relative_intensity": 38, "raman_active": false, "kinetic_energy": "S 75%"}, {"frequency_cm-1": 361, "symmetry": "Eu (⊥ c)", "relative_intensity": 100, "raman_active": false, "kinetic_energy": "O 91%", "motion": "stretches Sm–O"}, {"frequency_cm-1": 422, "symmetry": "Eg", "relative_intensity": null, "raman_active": true, "kinetic_energy": "O 98%", "motion": "stretches Sm–O"}, {"frequency_cm-1": 435, "symmetry": "A2u (∥ c)", "relative_intensity": 32, "raman_active": false, "kinetic_energy": "O 81%, S 16%", "motion": "stretches Sm–O"}, {"frequency_cm-1": 446, "symmetry": "A1g", "relative_intensity": null, "raman_active": true, "kinetic_energy": "O 99%", "motion": "stretches Sm–O"}]}, "ground_state": {"method": "r²SCAN", "program": "our DFT code", "energy_above_hull_meV_per_atom": 0, "magnetic_order_without_4f_moments": "none"}, "notes_on_the_results": {"notes": ["The Born charges, as means over directions and each element's atoms, are 3.87 for Sm, −2.72 for O and −2.29 for S."]}, "run_times": {"this_property": ["Our DFT code, r²SCAN DFPT Γ-point phonons, permittivity and Born charges with their ground state (5 atoms, 144 k-points, 144-point k-mesh for the field's response in a reduced basis, 400-point k-mesh for the sum of the electric susceptibility): 1.9 min on 4 vCPUs (Intel Xeon)."]}}